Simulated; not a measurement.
{"title": "HF breaking the last Si–O back bond of (*O)SiF₃, with H₂O as the proton's relay, on amorphous SiO₂ with 1.4 free OH per nm² (after 2 HF), at site 1", "sort": "cleavage of the last back bond", "process": "chemical etching, by neutral molecules or atoms in a vacuum, with no ions, light or solvent", "equation": "(*O)SiF₃ + HF(g) + H₂O(g) → *OH + H₂O(g) + SiF₄(g)", "notation": "A star marks an atom that is bound to the rest of the solid, a dot a dangling bond, and (g) one molecule or atom in the gas.", "surface": "amorphous SiO₂ with 1.4 free OH per nm². On the reacting Si atom, F took the place of OH. The surface had already been through (*O)₃SiF + HF(g) → (*O)₂SiF₂ + *OH. Then came (*O)₂SiF₂ + HF(g) → (*O)SiF₃ + *OH. Each earlier step gave the lowest such product that a search found, whatever its barrier. The values are those of this slab's site 1 alone, and a glass's other sites can differ widely, even with the same formula.", "molecules": ["HF, hydrogen fluoride", "H₂O, water"], "series": [{"series": "A molecule breaks one of a surface atom's bonds (the etchant: HF; the surface: amorphous SiO₂ with 1.4 free OH per nm²; the site: 1; the bond: to *O (a back bond); the atom's end groups: F₃; the atom's bonds to the solid: 1; the earlier steps: 2 × HF)", "what_changes": "the proton's relay", "here": "H₂O"}, {"series": "A molecule breaks one of a surface atom's bonds (the etchant: HF; the proton's relay: H₂O; the atom's end groups: F₃; the atom's bonds to the solid: 1; the earlier steps: 2 × HF; the kind of bond: one to the solid)", "what_changes": "the surface and its site", "here": "amorphous SiO₂ with 1.4 free OH per nm²; site 1; (*O)SiF₃; bond to *O (a back bond)"}, {"series": "A molecule breaks one of a surface atom's bonds (the etchant: HF; the proton's relay: H₂O; the surface: amorphous SiO₂ with 1.4 free OH per nm²; the site: 1; the atom's end groups at first: F; the kind of bond: one to the solid; the earlier steps' gas: HF)", "what_changes": "the number of earlier steps on that atom", "here": "2, (*O)SiF₃, bond to *O (a back bond)"}], "method": {"slab": "The slab was cut from a glass that the learned potential PET-MAD-S 1.6 quenched from the melt, and that r²SCAN+rVV10 relaxed to zero stress. Its lower part is held, and the cut bonds there are capped with H or OH. That potential chose which silanols to condense, and annealed the top, and r²SCAN+rVV10 then chose among several forms. For this record DFT relaxed all but the 34 held atoms of the slab's 98 (Si₂₉H₉O₅₇F₃), in a periodic cell of 12.05 by 12.04 Å at 91° (1.45 nm²) that is 25 Å high. The cell's sides and the held atoms' places were set beforehand, with our DFT code, another plane-wave PAW code.", "dft": "Plane-wave PAW DFT in VASP 6.6.1, with a cutoff of 500 eV, the Γ point alone, Gaussian smearing of 0.01 eV and a dipole correction. Each gas is one molecule in a box, at the same cutoff. The PAW datasets are VASP's F_GW_new, H_GW, O_GW_new and Si, whose projectors are applied in real space on slabs. Structures were converged on r²SCAN+rVV10's own forces, to 0.03 eV/Å unless a doubt says otherwise, by our optimiser, in which a learned potential only chooses the next point. Each energy is then a single point from a fresh start, with its total moment held at a whole number. Where a closed shell on a slab had orbitals that polarise easily, or a narrow gap, a start with opposed moments was tried too, and a triplet if that won, if the gap was narrow or, in r²SCAN+rVV10, if one atom had filled and empty levels close together. A molecule with a small gap was tried at other total moments. Other methods began from r²SCAN+rVV10's moments, and on a slab kept an open shell's total. The lowest state is given, and that search can miss a lower one. The values in HSE06-D3(BJ), rev-vdW-DF2 and RPBE are such single points on r²SCAN+rVV10's structures, and not those methods' own minima or saddles. RPBE has no dispersion term, so can put a state that dispersion binds, as it does a large adsorbed molecule, far too high. Short launches in RPBE start each run, seed its spins, and print the charges of r²SCAN+rVV10's orbitals, which they then hold still. Their energies and forces, of which VASP can warn, aren't used. HSE06's exact exchange is on VASP's coarser grid (PRECFOCK = Fast), which by an estimate puts about 1% of such cases off by 0.02 to 0.05 eV, or over 10% of a small value.", "search": "Paths were searched with the potential PET-MAD (PET-MAD-S 1.6, learned from r²SCAN without spin), with D3(BJ) added. From 1 choice of reacting atoms it relaxed 179 poses with the bonds half made, tried to climb from 28 of them to saddles, and drove the bonds from 16 other starts, and found 32 paths, repeats included. 5 of the lowest paths were then tried in DFT. The record gives one that runs downhill from the gas if there is one, and otherwise the lowest, preferring those without side reactions. Each saddle has a negative curvature in DFT, and was followed down on both sides. A lower path, or another reaction altogether, may exist. Any barrier between the gas and the path's start wasn't searched for in DFT. Beside those counts, a second search from 40 new starts, with another learned potential, offered DFT two further paths. The lowest product was also sought by a second search, from new starts. Adsorbed forms were then sought again, by 236 relaxations on PET-MAD, this time also keeping those in which a proton passes to a base. DFT relaxed none of the new forms.", "clusters": "A value “on a cluster” is the slab's in HSE06-D3(BJ), plus the named method's less HSE06-D3(BJ)'s on H6F4O2Si2, which is cut from each structure around the reacting atoms, with H on its 3 cut bonds. A gas is its own cluster. Those runs are PySCF's, all-electron and scalar-relativistic (X2C), with density fitting and no counterpoise correction. The functionals are in x2c-TZVPPall with added diffuse functions, and the VV10 and rVV10 terms are evaluated on densities that were converged without them. CCSD(T) is on restricted Hartree–Fock orbitals in x2c-TZVPPall, with a frozen core, and without the empty natural orbitals that MP2 and HSE06 hardly fill. MP2 adds those orbitals and the step to x2c-QZVPPall with diffuse functions, without extrapolating. Whatever the cluster leaves out, such as most of a molecule's binding by dispersion, stays the hybrid's. As a test of the cut, the change from r²SCAN+rVV10 to HSE06-D3(BJ) in the barrier differs by 0.00 eV between cluster and slab, or 1% of that value. In six steps of deposition, ωB97M-V's values on a cluster lay a mean 0.07 eV (6%) from its values on the whole slab in our DFT code, mostly binding more, and 0.19 eV (25%) for one adsorption.", "zero_point_terms": "They are harmonic, from the vibrations of 11 atoms at and around the reacting bonds, with all the others held. DFT's are from central differences of 0.03 Å, which soften the turning of an X–H, so that a free H₂'s or HF's reads up to about 200i cm⁻¹. "}, "known_errors": ["Where 17 saddles from the same search were set against experiments, mostly for small molecules on silicon and metals, r²SCAN+rVV10's energy from the gas was off by 0.38 eV on average (70% of their mean size), and too low in 16. Against seven measured activation energies of eliminations from silanes, halodisilanes and germanes in the gas, r²SCAN+rVV10 with zero-point terms was off by 0.18 eV on average (8%), and missed our mark on the changes between like reactions (0.28 eV off, or about 100% of their mean size). On those molecules ωB97M-V (7%) and CCSD(T) (5%) met our marks. The highest step of one atom's removal didn't predict the measured activation energies of eight whole etches of Si and SiO₂, and missed our mark. Three of those, all by halogens or their atoms, had a stage for which no path to a stable product was found, and the other five were off by 0.8 eV on average (about 80%). These checks, and any counts of repeated searches, are from calculations in our DFT code, another code. The quickest 26 of 28 steps that were searched afresh in both codes had the same sort of outcome, though in one a search found only a part of the path. Their r²SCAN+rVV10 barriers and other energies differed by a mean 0.018 eV (under 2%), and by at most 0.05 eV but for two reaction energies (0.13 and 0.28 eV), whose searches probably found different products. The other 2 weren't compared.", "In a random 44 steps with a whole barrier, a harder search from another seed moved that by a mean 0.04 eV (3%), and lowered no highest saddle by over 0.05 eV, but in two it found only a barrier 0.3 or 0.5 eV (5 or 48%) higher. Of eight with a partial or stray path, it lowered one by 1.05 eV (75% of those barriers' mean). Of 11 with no barrier, it gave a saddle in one. ", "Energies are electronic ones, extrapolated to no smearing, with no zero-point, thermal or entropy terms and no spin–orbit coupling. They hold for this slab and coverage, and the slab's size wasn't varied for this case.", "A lower adsorbed form may still lie nearby. ", "A surface that earlier steps prepared may not be in its lowest form. "], "doubts": ["This is one patch of 1.5 nm² of one glass, whose sites differ from each other and from other patches'. It has strained small rings, and hollows about 5 Å deep. Its two silanols are a vicinal pair, with no hydrogen bond. One top Si is strongly flattened, and may be unusually reactive."], "reacting_bonds": {"mechanism_searched": "The reacting Si atom gains F, and the O atom from which it parts gains H. The proton goes by way of H₂O, which takes it and gives up one of its own.", "site_and_mechanism": "by a relay", "bonds_to_form": ["Si79–F99", "O101–H100", "O70–H102"], "bonds_to_break": ["F99–H100", "O101–H102", "Si79–O70"]}, "outcome": "Three saddles were found on the path. The step's largest rise is from the adsorbed complex to the products apart.", "values": [{"quantity": "barrier", "definition": "The energy of saddle 1 less that of the adsorbed complex. It's the path's largest rise from a minimum to a later saddle. The path itself starts 0.03 eV above the latter, and no barrier between those two was calculated.", "eV": {"r²SCAN+rVV10": 0.4, "CCSD(T) on a cluster": 0.59, "HSE06-D3(BJ)": 0.51, "rev-vdW-DF2": 0.47, "RPBE": 0.58, "ωB97M-V on a cluster": 0.48}, "agreement": "The slab's 3 methods with dispersion span 0.11 eV, or 27% of r²SCAN+rVV10's value.", "zero_point_term_to_add_eV": {"r²SCAN+rVV10": -0.03}}, {"quantity": "saddle's energy from the gas", "definition": "The energy of saddle 1 less that of the reactants apart. It's negative where the saddle lies below the gas's level.", "eV": {"r²SCAN+rVV10": -1.0, "CCSD(T) on a cluster": -0.54, "HSE06-D3(BJ)": -0.71, "rev-vdW-DF2": -0.76, "RPBE": 0.18, "ωB97M-V on a cluster": -0.72}, "agreement": "The slab's 3 methods with dispersion agree on the sign, and span 0.29 eV, or 29% of r²SCAN+rVV10's value. RPBE, without dispersion, has the opposite sign to r²SCAN+rVV10.", "zero_point_term_to_add_eV": {"r²SCAN+rVV10": 0.16}}, {"quantity": "reverse barrier", "definition": "The energy of saddle 1 less that of the path's end. It's the largest such rise on the way back from the path's end.", "eV": {"r²SCAN+rVV10": 0.28, "CCSD(T) on a cluster": 0.49, "HSE06-D3(BJ)": 0.36, "rev-vdW-DF2": 0.32, "RPBE": 0.59, "ωB97M-V on a cluster": 0.38}, "agreement": "The slab's 3 methods with dispersion span 0.08 eV, or 29% of r²SCAN+rVV10's value.", "zero_point_term_to_add_eV": {"r²SCAN+rVV10": -0.06}}, {"quantity": "largest rise", "definition": "Each method's own largest rise from one state to a later one, between the reactants and the products, among the states that it calculated. In r²SCAN+rVV10 it's from the adsorbed complex to the products apart.", "eV": {"r²SCAN+rVV10": 1.4, "CCSD(T) on a cluster": 1.18, "HSE06-D3(BJ)": 1.28, "rev-vdW-DF2": 1.21, "RPBE": 0.58, "ωB97M-V on a cluster": 1.24}, "agreement": "The slab's 3 methods with dispersion span 0.19 eV, or 14% of r²SCAN+rVV10's value.", "zero_point_term_to_add_eV": {"r²SCAN+rVV10": -0.11}}, {"quantity": "adsorption energy", "definition": "The energy of the adsorbed complex less that of the reactants apart. It's negative where the gas binds, before it reacts. Only places near the reacting sites were searched.", "eV": {"r²SCAN+rVV10": -1.4, "CCSD(T) on a cluster": -1.13, "HSE06-D3(BJ)": -1.22, "rev-vdW-DF2": -1.23, "RPBE": -0.4, "ωB97M-V on a cluster": -1.2}, "agreement": "The slab's 3 methods with dispersion agree on the sign, and span 0.18 eV, or 13% of r²SCAN+rVV10's value. RPBE, without dispersion, has the same sign as r²SCAN+rVV10.", "zero_point_term_to_add_eV": {"r²SCAN+rVV10": 0.18}}, {"quantity": "reaction energy", "definition": "The energy of the products apart less that of the reactants apart. It's negative where the step releases energy. The surface after was relaxed from this path's end, and may not be in its lowest form.", "eV": {"r²SCAN+rVV10": 0.0, "CCSD(T) on a cluster": 0.05, "HSE06-D3(BJ)": 0.06, "rev-vdW-DF2": -0.03, "RPBE": -0.45, "ωB97M-V on a cluster": 0.04}, "agreement": "The slab's 3 methods with dispersion lie on both sides of zero, and span 0.09 eV.", "zero_point_term_to_add_eV": {"r²SCAN+rVV10": 0.08}}, {"quantity": "reaction energy before anything leaves", "definition": "The energy of the path's end less that of the reactants apart.", "eV": {"r²SCAN+rVV10": -1.29, "CCSD(T) on a cluster": -1.04, "HSE06-D3(BJ)": -1.07, "rev-vdW-DF2": -1.09, "RPBE": -0.4, "ωB97M-V on a cluster": -1.09}, "agreement": "The slab's 3 methods with dispersion agree on the sign, and span 0.22 eV, or 17% of r²SCAN+rVV10's value. RPBE, without dispersion, has the same sign as r²SCAN+rVV10.", "zero_point_term_to_add_eV": {"r²SCAN+rVV10": 0.22}}, {"quantity": "desorption energy of what leaves", "definition": "The energy of the products apart less that of the path's end. It includes the surface's relaxation afterwards, and no barrier to it was searched for.", "eV": {"r²SCAN+rVV10": 1.29, "CCSD(T) on a cluster": 1.08, "HSE06-D3(BJ)": 1.13, "rev-vdW-DF2": 1.06, "RPBE": -0.05, "ωB97M-V on a cluster": 1.14}, "agreement": "The slab's 3 methods with dispersion agree on the sign, and span 0.23 eV, or 18% of r²SCAN+rVV10's value. RPBE, without dispersion, has the opposite sign to r²SCAN+rVV10.", "zero_point_term_to_add_eV": {"r²SCAN+rVV10": -0.14}}], "rate_constants": {"about": "log₁₀ of rates in s⁻¹ over one saddle at one site, by harmonic transition-state theory. Each takes its method's energies, and r²SCAN+rVV10's quantum vibrations of the atoms that the zero-point terms cover, with those under 50 cm⁻¹ raised to that. The spread is that of the methods with dispersion. It isn't the whole error, since tunnelling, other paths, anharmonic motion and the other atoms' entropy are left out. None is given where a barrier is too low for the theory, or from a molecule that the method binds by under 3kT. They haven't been checked against measurements, and aren't rates of growth or etching.", "tables": [{"of": "From the adsorbed complex over saddle 1. The molecule can desorb instead, so this doesn't rank gases by how readily they react. The products lie above this saddle, so the whole step can be far slower.", "rates": [{"celsius": 25, "log10_per_second": {"r²SCAN+rVV10": 5.1, "CCSD(T) on a cluster": 1.9, "HSE06-D3(BJ)": 3.3, "rev-vdW-DF2": 4.0, "RPBE": 2.0, "ωB97M-V on a cluster": 3.7}, "spread_in_decades": 3.2}, {"celsius": 250, "log10_per_second": {"r²SCAN+rVV10": 7.6, "CCSD(T) on a cluster": 5.8, "HSE06-D3(BJ)": 6.6, "rev-vdW-DF2": 7.0, "RPBE": 5.9, "ωB97M-V on a cluster": 6.8}, "spread_in_decades": 1.8}, {"celsius": 600, "log10_per_second": {"r²SCAN+rVV10": 8.9, "CCSD(T) on a cluster": 7.8, "HSE06-D3(BJ)": 8.3, "rev-vdW-DF2": 8.5, "RPBE": null, "ωB97M-V on a cluster": 8.5}, "spread_in_decades": 1.1}]}, {"of": "Backwards from the path's end over saddle 1. The molecule can desorb instead, so this doesn't rank gases by how readily they react.", "rates": [{"celsius": 25, "log10_per_second": {"r²SCAN+rVV10": 8.0, "CCSD(T) on a cluster": 4.4, "HSE06-D3(BJ)": 6.7, "rev-vdW-DF2": 7.3, "RPBE": null, "ωB97M-V on a cluster": 6.4}, "spread_in_decades": 3.6}, {"celsius": 250, "log10_per_second": {"r²SCAN+rVV10": 9.5, "CCSD(T) on a cluster": 7.4, "HSE06-D3(BJ)": 8.7, "rev-vdW-DF2": 9.1, "RPBE": null, "ωB97M-V on a cluster": 8.6}, "spread_in_decades": 2.1}, {"celsius": 600, "log10_per_second": {"r²SCAN+rVV10": 10.3, "CCSD(T) on a cluster": 9.0, "HSE06-D3(BJ)": 9.8, "rev-vdW-DF2": 10.0, "RPBE": null, "ωB97M-V on a cluster": 9.7}, "spread_in_decades": 1.3}]}]}, "notes": ["Where two minima follow each other on the path, the saddle between them wasn't located. They can differ in conformation or in bonding.", "A separate search over sites and conformers found no product of this equation alone that lies more than 0.05 eV below this path's."], "states": {"about": "All of these are r²SCAN+rVV10's, unless a key names another method. An atom's number is its place in the cell, and a bonded neighbour is any atom within about 1.3 times the sum of the covalent radii, which at a saddle can be a mere contact. Energies count from the surface before the step, with any arriving gas far away. An imaginary wavenumber is from DFT's curvature along a direction that the optimiser's model gave, so its size is roughly a lower limit. Stiff vibrations are the harmonic ones above 1300 cm⁻¹, of the atoms around the reacting bonds alone. A slab's gap and edges are those of the whole thin slab at its k-points, surface states and underside included, so they aren't the material's own. Where a molecule has no bound empty level, its LUMO is a state of its box. The dipole is the whole cell's, and is positive where its positive end is on top. Bader's charges are from VASP's smooth valence density, in basins that critic2 found, and in tests lay up to 0.23 e from those of our DFT code (about 6% of Si's, and 10% of H's). ", "in_order": [{"state": "the surface before the step", "is": "a minimum", "lengths_Å": {"Si79–O70": 1.59}, "bonded_neighbours_Å": {"O70": "Si79 1.59, Si72 1.63", "Si79": "F97 1.56, F94 1.57, F95 1.58, O70 1.59"}, "bader_charges_e": {"O70": -1.61, "Si79": 3.28}, "gap_eV": {"r²SCAN+rVV10": 5.65, "HSE06-D3(BJ)": 6.79}, "band_edges_from_the_vacuum_eV": {"r²SCAN+rVV10": {"highest_filled": -7.97, "lowest_empty": -2.32}, "HSE06-D3(BJ)": {"highest_filled": -8.91, "lowest_empty": -2.13}}, "dipole_e_Å": -0.83, "angles_deg": {"Si79–O70–Si72": 144}}, {"state": "the first arriving gas", "is": "a molecule of HF", "lengths_Å": {"F99–H100": 0.92}, "stiff_vibrations_per_cm": [4055], "bonded_neighbours_Å": {"F99": "H100 0.92", "H100": "F99 0.92"}, "bader_charges_e": {"F99": -0.77, "H100": 0.77}, "homo_lumo_gap_eV": {"r²SCAN+rVV10": 9.72, "HSE06-D3(BJ)": 10.73}}, {"state": "the second arriving gas", "is": "a molecule of H₂O", "lengths_Å": {"O101–H102": 0.96}, "stiff_vibrations_per_cm": [1629, 3778, 3882], "bonded_neighbours_Å": {"O101": "H102 0.96, H103 0.96", "H102": "O101 0.96"}, "bader_charges_e": {"O101": -1.25, "H102": 0.62}, "homo_lumo_gap_eV": {"r²SCAN+rVV10": 7.19, "HSE06-D3(BJ)": 7.95}}, {"state": "the adsorbed complex", "is": "a minimum off the path, the lowest that was found with the gas whole, which may lie at another site", "energy_eV": -1.4, "lengths_Å": {"O101–H100": 1.5, "F99–H100": 0.98, "O101–H102": 0.97, "F99–H96": 1.87, "H102–O68": 1.93}, "stiff_vibrations_per_cm": [1597, 2909, 3612, 3721], "bonded_neighbours_Å": {"O68": "H98 0.97, Si62 1.63", "H96": "O80 0.97", "F99": "H100 0.98", "H100": "F99 0.98", "O101": "H103 0.97, H102 0.97", "H102": "O101 0.97"}, "bader_charges_e": {"O68": -1.49, "H96": 0.7, "F99": -0.83, "H100": 0.78, "O101": -1.35, "H102": 0.69, "sum over the atoms from the gas": -0.02}, "gap_eV": {"r²SCAN+rVV10": 5.77, "HSE06-D3(BJ)": 6.91}, "dipole_e_Å": -1.16}, {"state": "the path's start", "is": "a minimum", "energy_eV": -1.37, "lengths_Å": {"Si79–F99": 3.15, "O101–H100": 1.44, "O70–H102": 3.86, "F99–H100": 1.0, "O101–H102": 0.97, "Si79–O70": 1.59}}, {"state": "saddle 1", "is": "a saddle", "energy_eV": -1.0, "lengths_Å": {"Si79–F99": 1.98, "O101–H100": 1.2, "O70–H102": 2.6, "F99–H100": 1.15, "O101–H102": 0.97, "Si79–O70": 1.62}, "angles_deg": {"H100–F99–Si79": 118, "O70–Si79–F99": 84, "F99–H100–O101": 174, "H102–O101–H100": 110, "O101–H102–O70": 102, "Si79–O70–H102": 122}, "stiff_vibrations_per_cm": [1333, 1542, 1676, 3428, 3701], "bonded_neighbours_Å": {"O70": "Si72 1.62, Si79 1.62", "Si79": "F97 1.58, F95 1.60, F94 1.62, F99 1.98, O70 1.62", "F99": "H100 1.15, Si79 1.98", "H100": "F99 1.15, O101 1.20", "O101": "H102 0.97, H103 0.98, H100 1.20", "H102": "O101 0.97"}, "bader_charges_e": {"O70": -1.62, "Si79": 3.29, "F99": -0.82, "H100": 0.73, "O101": -1.33, "H102": 0.68}, "gap_eV": {"r²SCAN+rVV10": 5.99, "HSE06-D3(BJ)": 7.13}, "dipole_e_Å": -0.84}, {"state": "intermediate 1", "is": "a minimum", "energy_eV": -1.02, "lengths_Å": {"Si79–F99": 1.8, "O101–H100": 1.06, "O70–H102": 2.39, "F99–H100": 1.37, "O101–H102": 0.98, "Si79–O70": 1.65}}, {"state": "intermediate 2", "is": "a minimum", "energy_eV": -1.22, "lengths_Å": {"Si79–F99": 1.68, "O101–H100": 1.02, "O70–H102": 1.56, "F99–H100": 2.88, "O101–H102": 1.04, "Si79–O70": 1.69}}, {"state": "saddle 2", "is": "a saddle", "energy_eV": -1.11, "lengths_Å": {"Si79–F99": 1.64, "O101–H100": 0.98, "O70–H102": 1.05, "F99–H100": 3.4, "O101–H102": 1.47, "Si79–O70": 1.83}, "angles_deg": {"H100–F99–Si79": 88, "O70–Si79–F99": 83, "F99–H100–O101": 66, "H102–O101–H100": 110, "O101–H102–O70": 165, "Si79–O70–H102": 112}, "stiff_vibrations_per_cm": [1466, 1612, 2326, 3522, 3649], "bonded_neighbours_Å": {"O70": "H102 1.05, Si72 1.69, Si79 1.83", "Si79": "F97 1.60, F95 1.60, F94 1.63, F99 1.64, O70 1.83", "F99": "Si79 1.64", "H100": "O101 0.98", "O101": "H103 0.97, H100 0.98", "H102": "O70 1.05"}, "bader_charges_e": {"O70": -1.54, "Si79": 3.3, "F99": -0.84, "H100": 0.67, "O101": -1.32, "H102": 0.7}, "gap_eV": {"r²SCAN+rVV10": 5.86, "HSE06-D3(BJ)": 7.0}, "dipole_e_Å": -0.97}, {"state": "intermediate 3", "is": "a minimum", "energy_eV": -1.24, "lengths_Å": {"Si79–F99": 1.61, "O101–H100": 0.98, "O70–H102": 1.02, "F99–H100": 3.68, "O101–H102": 1.56, "Si79–O70": 2.01}}, {"state": "saddle 3", "is": "a saddle", "energy_eV": -1.23, "lengths_Å": {"Si79–F99": 1.59, "O101–H100": 0.97, "O70–H102": 1.0, "F99–H100": 3.96, "O101–H102": 1.66, "Si79–O70": 2.28}, "angles_deg": {"H100–F99–Si79": 97, "O70–Si79–F99": 77, "F99–H100–O101": 66, "H102–O101–H100": 109, "O101–H102–O70": 160, "Si79–O70–H102": 116}, "stiff_vibrations_per_cm": [1618, 3115, 3578, 3714], "bonded_neighbours_Å": {"O70": "H102 1.00, Si72 1.64, Si79 2.28", "Si79": "F94 1.57, F95 1.58, F97 1.58, F99 1.59, O70 2.28", "F99": "Si79 1.59", "H100": "O101 0.97", "O101": "H103 0.97, H100 0.97", "H102": "O70 1.00"}, "bader_charges_e": {"O70": -1.5, "Si79": 3.29, "F99": -0.84, "H100": 0.67, "O101": -1.34, "H102": 0.7}, "gap_eV": {"r²SCAN+rVV10": 5.8, "HSE06-D3(BJ)": 6.93}, "dipole_e_Å": -0.79}, {"state": "intermediate 4", "is": "a minimum", "energy_eV": -1.26, "lengths_Å": {"Si79–F99": 1.57, "O101–H100": 0.97, "O70–H102": 0.99, "F99–H100": 4.42, "O101–H102": 1.73, "Si79–O70": 2.8}}, {"state": "the path's end", "is": "a minimum", "energy_eV": -1.29, "lengths_Å": {"Si79–F99": 1.56, "O101–H100": 0.97, "O70–H102": 0.99, "F99–H100": 4.58, "O101–H102": 1.71, "Si79–O70": 2.81}, "stiff_vibrations_per_cm": [1624, 3280, 3604, 3720], "bonded_neighbours_Å": {"O70": "H102 0.99, Si72 1.61", "Si79": "F99 1.56, F97 1.57, F95 1.57, F94 1.57", "F99": "Si79 1.56", "H100": "O101 0.97", "O101": "H103 0.97, H100 0.97", "H102": "O70 0.99"}, "bader_charges_e": {"O70": -1.5, "Si79": 3.3, "F99": -0.82, "H100": 0.66, "O101": -1.33, "H102": 0.69}, "gap_eV": {"r²SCAN+rVV10": 5.76, "HSE06-D3(BJ)": 6.9}, "dipole_e_Å": -0.74}, {"state": "the surface after the step", "is": "a minimum", "lengths_Å": {"O70–H102": 0.97}, "stiff_vibrations_per_cm": [3654], "bonded_neighbours_Å": {"O70": "H102 0.97, Si72 1.62", "H102": "O70 0.97"}, "bader_charges_e": {"O70": -1.49, "H102": 0.68}, "gap_eV": {"r²SCAN+rVV10": 5.6, "HSE06-D3(BJ)": 6.73}, "band_edges_from_the_vacuum_eV": {"r²SCAN+rVV10": {"highest_filled": -7.72, "lowest_empty": -2.12}, "HSE06-D3(BJ)": {"highest_filled": -8.67, "lowest_empty": -1.94}}, "dipole_e_Å": -0.64}, {"state": "the first leaving gas", "is": "a molecule of H₂O", "lengths_Å": {"O101–H100": 0.96}, "stiff_vibrations_per_cm": [1635, 3783, 3886], "bonded_neighbours_Å": {"H100": "O101 0.96", "O101": "H103 0.96, H100 0.96"}, "bader_charges_e": {"H100": 0.62, "O101": -1.24}, "homo_lumo_gap_eV": {"r²SCAN+rVV10": 7.19, "HSE06-D3(BJ)": 7.96}}, {"state": "the second leaving gas", "is": "a molecule of SiF₄", "lengths_Å": {"Si79–F99": 1.56}, "bonded_neighbours_Å": {"Si79": "F97 1.56, F95 1.56, F94 1.56, F99 1.56", "F99": "Si79 1.56"}, "bader_charges_e": {"Si79": 3.3, "F99": -0.82}, "homo_lumo_gap_eV": {"r²SCAN+rVV10": 10.5, "HSE06-D3(BJ)": 11.51}}]}, "structures": {"about": "Positions in Å of the reacting groups and the atoms that hold them, with the vacuum along +z. The minima and saddles are r²SCAN+rVV10's. The slab is periodic in its plane, so two bonded atoms may be printed a cell apart.", "the path's start": "O70 7.22 6.65 15.57; Si72 6.82 5.53 14.46; Si79 7.88 8.07 15.81; F94 6.76 9.14 16.08; F95 8.71 8.55 14.56; F97 8.82 8.05 17.06; F99 10.43 6.35 15.18; H100 10.43 5.35 15.28; O101 10.41 3.92 15.45; H102 9.59 3.62 15.87; H103 10.50 3.32 14.69", "saddle 1": "O70 8.63 5.81 15.63; Si72 7.28 5.61 14.76; Si79 9.52 7.15 15.81; F94 8.31 8.24 15.82; F95 10.20 7.73 14.48; F97 10.13 7.50 17.22; F99 11.05 5.90 15.72; H100 10.83 4.79 15.54; O101 10.61 3.61 15.49; H102 9.68 3.44 15.74; H103 10.70 3.12 14.64", "saddle 2": "O70 8.56 6.10 15.64; Si72 7.23 5.63 14.71; Si79 9.25 7.80 15.77; F94 7.74 8.26 15.34; F95 10.00 7.88 14.36; F97 9.49 9.17 16.55; F99 10.40 7.04 16.66; H100 10.69 4.77 14.14; O101 10.29 4.41 14.96; H102 9.32 5.38 15.51; H103 10.01 3.50 14.79", "saddle 3": "O70 8.52 6.16 15.69; Si72 7.29 5.65 14.73; Si79 8.95 8.34 16.17; F94 7.54 8.17 16.86; F95 8.96 8.41 14.60; F97 9.31 9.83 16.56; F99 10.18 7.57 16.82; H100 10.65 4.85 13.98; O101 10.36 4.49 14.84; H102 9.31 5.57 15.55; H103 10.15 3.56 14.71", "the path's end": "O70 8.62 6.07 15.70; Si72 7.35 5.65 14.79; Si79 9.31 8.74 16.21; F94 7.74 8.72 16.29; F95 9.73 8.39 14.73; F97 9.75 10.21 16.51; F99 9.94 7.83 17.31; H100 10.73 4.80 13.97; O101 10.52 4.40 14.84; H102 9.40 5.49 15.54; H103 10.27 3.48 14.67"}, "run_times": ["search for the lowest product with the learned potential PET-MAD and D3(BJ), 4 runs (96 to 103 atoms): 369 to 486 s each on 16 vCPUs (AMD EPYC).", "relaxations with the learned potential PET-MAD and D3(BJ) (98 atoms): 526 s on 8 vCPUs (AMD EPYC).", "search for the step's paths with the learned potential PET-MAD and D3(BJ) (103 atoms): 7,387 s on 16 vCPUs (AMD EPYC).", "starts for a second search with the learned potential PET-MAD and D3(BJ) (103 atoms): 388 s on 8 vCPUs (AMD EPYC).", "searches for saddles and their ends with a learned potential, and not DFT (103 atoms): 150 s on one shared H100.", "single points on a second search's paths with the learned potential PET-MAD and D3(BJ) (103 atoms): 172 s on 4 vCPUs (Intel Xeon).", "first guesses at the step's saddles with the learned potential PET-MAD and D3(BJ) (100 atoms): 238 s on 16 vCPUs (Intel Xeon).", "relaxations with a learned potential, and not DFT (95 atoms): 26 s on one shared H100.", "checks of the proposed structures with the learned potential PET-MAD and D3(BJ) (100 atoms): 47 s on 8 vCPUs (AMD EPYC).", "search for adsorbed complexes with the learned potential PET-MAD and D3(BJ), 2 runs (103 atoms): 832 to 1,005 s each on 16 vCPUs (AMD EPYC).", "single points of a molecule or a capped cluster in HSE06-D3(BJ), ωB97M-V, r²SCAN+rVV10, in a triple-zeta basis, in PySCF, 11 runs (2 to 14 atoms): 10 to 112 s each on 8 vCPUs (AMD EPYC, Intel Xeon).", "CCSD(T) of a molecule or a capped cluster in a triple-zeta basis, with MP2 in a quadruple-zeta one, in PySCF, 6 runs (2 to 9 atoms): 6 to 68 s each on 8 vCPUs (AMD EPYC, Intel Xeon).", "CCSD(T) of a molecule or a capped cluster in a triple-zeta basis, with MP2 in a quadruple-zeta one, in PySCF, 5 runs (14 atoms): 228 to 466 s each on 16 vCPUs (AMD EPYC, Intel Xeon)."]}